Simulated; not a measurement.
{"material": "amorphous SiO₂/largely crystalline HfO₂ with an oxide layer of 75% Lu and 25% V", "family": "dipole layers between amorphous silica and largely crystalline hafnia", "design": {"dopant": "Lu", "codopant": "V", "share": 25}, "added_cations_1e14_per_cm2": {"Lu": 5.44, "V": 1.81}, "method": "Learned potentials made this structure. NEP89 quenched the two films, and PET-MAD relaxed them, and then, with every mass set to 25 u, melted the middle of the stack at 5000 K, held it at 3200 K for 4.5 ps, cooled it to 1400 K in 9 ps and then to 100 K, and relaxed it. r²SCAN at 500 eV (PAW, Γ point, dipole correction) then relaxed it for up to 12 steps, towards 0.12 eV/Å. Atoms tagged 0 stayed where the potentials put them, and those tagged 2 moved as one body. The undoped stacks' and crystalline oxides' values were calculated beforehand in the DFT code, with the same PAW files. A threshold shift is the vacuum step of a blank, which is the same stack with a layer of HfO₂, less this stack's.", "check_against_measurements": "This method missed its check: for six elements, differences between mean shifts were 0.32 V off, where 0.25 was allowed and predicting no change gives 0.44. That supports a large change's direction, and not its size. The other quantities are unchecked. No measured shift was compared for Lu. No measured shift was compared for V.", "limits": "There is no silicon channel, gate metal or fixed charge, and the layer was put at the interface by hand. The potentials have no explicit long-range electrostatics. PET-MAD's energies favour large dipoles more than r²SCAN's do, so it probably exaggerates differences between layers. The slab's free faces can set its gap. The melt's height is fixed by an assumed volume for each oxide, which the added thickness mostly repeats.", "note": "This is one small glass. Its step scatters from glass to glass by 0.6 to 1.2 V, depending on the layer, so only the mean of many is a prediction. A state's shares are as the DFT code divides it among the atoms, and another division would give other shares.", "zero_of_the_shifts": "The blank only adds HfO₂ to HfO₂, which should shift nothing, yet its vacuum step lies 0.26 ± 0.05 V from that of the stack with no layer, for an unknown cause. So the zero of these shifts is unsure by about that much, and those from the blank were mostly more negative than the measured ones. This layer's mean shift is negative from the blank and positive from the stack with no layer, so the calculation doesn't show which way it moves a threshold.", "threshold_shift_of_all_cells_V": {"mean": -0.107, "standard_error": 0.081, "cells": 127, "mean_from_the_stack_with_no_layer": 0.166}, "r2SCAN": {"vacuum_step_hafnia_less_silica_eV": -3.113, "slab_gap_eV": 1.463, "highest_filled_state_shares": {"O": 0.91, "Si": 0.03, "Hf": 0.0, "Lu": 0.05, "V": 0.0}, "lowest_empty_state_shares": {"O": 0.27, "Si": 0.0, "Hf": 0.04, "Lu": 0.0, "V": 0.69}, "threshold_shift_V": 1.168, "largest_force_left_eV_per_angstrom": 0.104, "dopants": {"Lu": {"effective_coordination_number": 5.53, "oxygen_bond_angstrom": 2.224, "share_of_its_oxygens_on_Si": 0.36, "share_of_its_oxygens_on_Hf": 0.64}, "V": {"effective_coordination_number": 3.92, "oxygen_bond_angstrom": 1.705, "share_of_its_oxygens_on_Si": 0.12, "share_of_its_oxygens_on_Hf": 0.75}}, "Si_O_Si_bridges": 43, "oxygens_on_one_Si": 10, "O_O_bonds": 0}, "structure_from_the_learned_potentials": {"cell_angstrom": [10.5, 10.5, 29.0], "elements": "O O O O O Si Si O Si Si Si Si O O O O O O Si O O O Si O Si Si O Si Si O O O O O O Si O O O O Si O O O O Si Si Si O O O Si Si Si O O O O O O O Si O O O Si O O Si Si O O Hf Hf O Hf Hf O Hf O O O O O Hf O O O O Hf O O Hf Hf Hf Hf Hf O Hf O O Hf Hf O O O O O O O O Hf O O Hf O Hf O O O O O Hf O O Hf O O O O O Hf O O O O Hf O Hf O O O Hf O O O Lu O O O O O Lu Lu Lu V O O O O O O Lu Lu V O", "tags": "1110001010101101001111000100110001011100111010110101001111011100011100002121211222111211111221211111222121112222222222212111111221222111211212221111111111111111111111", "positions_angstrom": [[9.513, 9.749, 10.33], [1.649, 7.734, 9.966], [7.535, 4.657, 13.726], [3.056, 2.138, 5.199], [9.836, 2.84, 7.492], [6.588, 8.017, 8.449], [7.557, 3.888, 12.313], [6.633, 6.939, 7.245], [3.007, 8.282, 9.328], [5.746, 5.693, 6.757], [6.123, 1.6, 11.004], [9.728, 3.36, 5.938], [10.206, 8.125, 8.434], [3.144, 1.496, 15.007], [7.892, 8.933, 8.294], [2.484, 0.611, 10.733], [4.562, 0.267, 6.366], [6.863, 2.815, 7.432], [6.057, 6.189, 11.09], [4.634, 5.397, 11.036], [7.392, 0.568, 10.934], [6.372, 7.19, 9.835], [1.737, 2.535, 6.033], [1.404, 1.349, 7.109], [3.181, 6.99, 6.612], [0.36, 6.962, 9.361], [0.522, 5.616, 8.441], [4.098, 9.515, 7.233], [10.071, 2.108, 12.776], [5.758, 9.391, 14.052], [2.936, 9.624, 8.385], [5.341, 8.984, 8.122], [10.031, 4.957, 6.063], [9.46, 0.647, 12.558], [1.696, 6.51, 6.211], [1.802, 2.065, 10.687], [3.871, 8.8, 10.605], [4.287, 7.287, 14.208], [3.284, 7.019, 8.247], [5.412, 4.876, 8.118], [3.604, 10.192, 11.484], [0.677, 1.928, 9.513], [7.28, 5.088, 11.207], [1.871, 3.975, 6.801], [6.44, 2.722, 12.154], [6.883, 3.196, 5.837], [0.743, 6.308, 12.091], [3.356, 4.537, 11.661], [3.531, 8.483, 6.11], [2.114, 5.601, 11.704], [0.426, 2.668, 5.077], [5.788, 7.808, 13.88], [5.512, 3.273, 8.232], [0.095, 1.511, 8.065], [10.39, 5.535, 13.228], [10.22, 6.474, 10.795], [2.881, 3.317, 10.627], [0.88, 7.818, 12.777], [6.562, 4.777, 5.708], [4.907, 0.662, 11.448], [8.349, 8.792, 12.441], [9.312, 9.45, 8.774], [9.449, 0.382, 7.967], [4.343, 6.039, 6.032], [8.344, 2.953, 5.23], [8.589, 10.143, 11.627], [5.733, 2.522, 9.678], [6.241, 7.101, 12.438], [0.892, 5.282, 6.903], [4.426, 1.811, 5.99], [4.299, 2.592, 7.413], [5.72, 2.302, 5.142], [7.207, 1.966, 23.493], [0.535, 1.507, 20.079], [1.954, 0.822, 23.912], [0.072, 6.577, 20.025], [3.706, 1.972, 23.492], [9.164, 7.922, 19.575], [9.292, 7.15, 17.051], [1.951, 6.076, 23.92], [0.204, 3.226, 21.914], [8.954, 8.516, 23.862], [3.906, 8.81, 19.039], [1.827, 10.438, 20.299], [3.514, 6.918, 19.875], [5.459, 0.822, 23.916], [3.79, 3.442, 17.853], [0.112, 8.68, 17.608], [7.59, 5.956, 17.775], [7.154, 1.344, 19.978], [8.595, 3.47, 16.416], [0.202, 5.751, 22.106], [3.702, 7.226, 23.49], [4.054, 3.009, 19.715], [8.955, 9.883, 22.383], [1.424, 1.182, 15.833], [7.099, 5.455, 19.607], [9.836, 8.057, 15.05], [9.061, 9.711, 18.584], [8.95, 5.208, 20.362], [8.952, 6.074, 23.923], [0.204, 1.969, 23.493], [5.456, 9.887, 22.387], [5.739, 7.034, 19.568], [5.454, 6.078, 23.919], [1.688, 7.786, 19.746], [10.464, 2.351, 14.348], [2.0, 5.291, 20.26], [7.207, 0.501, 22.095], [5.454, 3.264, 23.867], [8.955, 3.26, 23.875], [1.953, 9.89, 22.384], [1.951, 8.517, 23.856], [0.203, 8.477, 21.903], [7.205, 7.223, 23.492], [0.203, 0.504, 22.097], [8.954, 4.633, 22.401], [7.214, 3.224, 21.914], [5.45, 8.518, 23.862], [2.116, 8.038, 15.389], [3.705, 8.478, 21.904], [3.283, 6.234, 18.048], [3.657, 6.602, 16.008], [4.804, 8.25, 16.612], [0.089, 5.914, 18.128], [5.841, 8.54, 18.259], [2.071, 2.661, 19.707], [7.209, 8.473, 21.906], [3.703, 5.75, 22.107], [4.958, 5.062, 15.83], [3.708, 0.504, 22.1], [5.454, 4.638, 22.398], [1.956, 3.263, 23.867], [9.058, 0.423, 20.347], [7.841, 8.65, 17.346], [1.137, 2.988, 16.589], [0.202, 7.225, 23.489], [2.547, 10.346, 16.872], [1.883, 9.465, 18.516], [8.953, 0.817, 23.913], [5.318, 4.58, 20.279], [7.206, 5.75, 22.106], [1.951, 4.636, 22.396], [3.706, 3.226, 21.91], [8.172, 1.18, 17.999], [7.313, 3.338, 19.024], [3.582, 3.585, 15.139], [0.98, 2.363, 12.04], [10.038, 3.027, 18.878], [3.645, 4.011, 13.141], [9.016, 3.196, 12.168], [0.819, 10.218, 14.53], [1.835, 4.412, 18.066], [7.068, 5.136, 15.721], [8.569, 6.947, 13.433], [0.826, 8.541, 14.387], [6.801, 9.998, 19.327], [2.154, 5.149, 15.695], [6.948, 7.122, 14.843], [0.317, 0.5, 18.338], [5.234, 1.495, 20.052], [9.169, 5.814, 15.6], [3.855, 9.721, 14.859], [0.12, 4.365, 15.088], [8.64, 2.839, 17.953], [3.137, 9.803, 12.945]]}, "structure_after_r2SCAN": {"cell_angstrom": [10.5, 10.5, 29.0], "elements": "O O O O O Si Si O Si Si Si Si O O O O O O Si O O O Si O Si Si O Si Si O O O O O O Si O O O O Si O O O O Si Si Si O O O Si Si Si O O O O O O O Si O O O Si O O Si Si O O Hf Hf O Hf Hf O Hf O O O O O Hf O O O O Hf O O Hf Hf Hf Hf Hf O Hf O O Hf Hf O O O O O O O O Hf O O Hf O Hf O O O O O Hf O O Hf O O O O O Hf O O O O Hf O Hf O O O Hf O O O Lu O O O O O Lu Lu Lu V O O O O O O Lu Lu V O", "tags": "1110001010101101001111000100110001011100111010110101001111011100011100002121211222111211111221211111222121112222222222212111111221222111211212221111111111111111111111", "positions_angstrom": [[9.46, 9.764, 10.316], [1.62, 7.722, 9.947], [7.337, 4.716, 13.644], [3.056, 2.138, 5.199], [9.836, 2.84, 7.492], [6.588, 8.017, 8.449], [7.398, 3.936, 12.234], [6.633, 6.939, 7.245], [2.983, 8.282, 9.319], [5.746, 5.693, 6.757], [6.008, 1.605, 10.972], [9.728, 3.36, 5.938], [10.235, 8.174, 8.368], [2.745, 1.673, 14.958], [7.892, 8.933, 8.294], [2.435, 0.695, 10.623], [4.562, 0.267, 6.366], [6.863, 2.815, 7.432], [5.845, 6.242, 11.049], [4.412, 5.48, 11.034], [7.247, 0.568, 10.763], [6.27, 7.22, 9.826], [1.737, 2.535, 6.033], [1.404, 1.349, 7.109], [3.181, 6.99, 6.612], [0.332, 6.989, 9.296], [0.522, 5.616, 8.441], [4.098, 9.515, 7.233], [9.86, 2.18, 12.67], [5.393, 9.515, 13.965], [2.936, 9.624, 8.385], [5.341, 8.984, 8.122], [10.031, 4.957, 6.063], [9.188, 0.748, 12.478], [1.696, 6.51, 6.211], [1.694, 2.114, 10.692], [3.798, 8.832, 10.622], [3.973, 7.347, 14.078], [3.284, 7.019, 8.247], [5.412, 4.876, 8.118], [3.478, 10.249, 11.432], [0.584, 1.985, 9.521], [7.057, 5.134, 11.16], [1.871, 3.975, 6.801], [6.364, 2.697, 12.138], [6.883, 3.196, 5.837], [0.523, 6.438, 12.022], [3.152, 4.631, 11.707], [3.531, 8.483, 6.11], [1.895, 5.678, 11.768], [0.426, 2.668, 5.077], [5.45, 7.939, 13.779], [5.512, 3.273, 8.232], [0.095, 1.511, 8.065], [10.096, 5.713, 13.133], [10.076, 6.559, 10.684], [2.711, 3.405, 10.688], [0.644, 7.97, 12.662], [6.562, 4.777, 5.708], [4.802, 0.687, 11.476], [8.114, 8.874, 12.335], [9.31, 9.461, 8.75], [9.449, 0.382, 7.967], [4.343, 6.039, 6.032], [8.344, 2.953, 5.23], [8.429, 10.197, 11.508], [5.642, 2.554, 9.686], [5.994, 7.183, 12.386], [0.892, 5.282, 6.903], [4.426, 1.811, 5.99], [4.299, 2.592, 7.413], [5.72, 2.302, 5.142], [6.608, 2.424, 23.351], [-0.047, 1.836, 19.888], [1.355, 1.281, 23.77], [-0.496, 6.927, 19.859], [3.108, 2.431, 23.351], [8.608, 8.294, 19.519], [8.78, 7.424, 16.829], [1.352, 6.534, 23.778], [-0.395, 3.684, 21.772], [8.355, 8.974, 23.72], [3.357, 9.085, 18.894], [1.248, 10.789, 20.161], [2.979, 7.199, 19.712], [4.86, 1.281, 23.774], [3.275, 3.688, 17.742], [-0.438, 8.947, 17.491], [7.123, 6.176, 17.606], [6.58, 1.659, 19.8], [8.12, 3.635, 16.203], [-0.397, 6.21, 21.964], [3.103, 7.684, 23.348], [3.486, 3.324, 19.615], [8.356, 10.342, 22.242], [0.974, 1.391, 15.703], [6.533, 5.726, 19.408], [9.496, 8.244, 14.904], [8.5, 9.989, 18.432], [8.359, 5.56, 20.209], [8.353, 6.532, 23.781], [-0.396, 2.427, 23.351], [4.857, 10.346, 22.245], [5.222, 7.333, 19.381], [4.855, 6.537, 23.778], [1.151, 8.09, 19.638], [10.12, 2.472, 14.261], [1.422, 5.614, 20.131], [6.608, 0.959, 21.953], [4.855, 3.723, 23.725], [8.356, 3.719, 23.734], [1.354, 10.348, 22.242], [1.352, 8.976, 23.714], [-0.396, 8.936, 21.761], [6.606, 7.682, 23.35], [-0.396, 0.963, 21.956], [8.355, 5.092, 22.259], [6.615, 3.682, 21.772], [4.851, 8.977, 23.72], [1.763, 8.259, 15.257], [3.106, 8.936, 21.762], [2.752, 6.494, 17.914], [3.237, 6.812, 15.857], [4.317, 8.51, 16.457], [-0.443, 6.237, 17.99], [5.292, 8.85, 18.113], [1.494, 2.997, 19.578], [6.61, 8.931, 21.764], [3.104, 6.209, 21.965], [4.552, 5.256, 15.828], [3.109, 0.962, 21.958], [4.855, 5.097, 22.256], [1.357, 3.722, 23.726], [8.469, 0.765, 20.197], [7.312, 8.903, 17.214], [0.77, 3.221, 16.447], [-0.397, 7.684, 23.348], [2.053, 10.544, 16.776], [1.323, 9.748, 18.403], [8.354, 1.276, 23.772], [4.689, 4.962, 20.133], [6.607, 6.208, 21.964], [1.352, 5.095, 22.254], [3.107, 3.684, 21.769], [7.625, 1.473, 17.83], [6.713, 3.626, 18.841], [3.137, 3.757, 15.224], [0.835, 2.309, 12.051], [9.479, 3.339, 18.68], [3.442, 4.13, 13.198], [8.895, 3.336, 12.034], [0.505, 10.408, 14.358], [1.292, 4.734, 17.925], [6.642, 5.292, 15.552], [8.253, 7.041, 13.308], [0.489, 8.736, 14.232], [6.216, 10.341, 19.137], [1.712, 5.395, 15.592], [6.623, 7.283, 14.761], [-0.234, 0.793, 18.174], [4.669, 1.822, 19.996], [8.777, 5.993, 15.482], [3.492, 9.974, 14.783], [-0.312, 4.534, 14.936], [8.072, 3.124, 17.776], [2.858, 9.923, 12.856]]}, "run_times": ["melt and quench of 2 cells with the learned potential PET-MAD, 64 runs (166 atoms): 2,154 to 5,784 s each on 4 vCPUs (AMD EPYC, Intel Xeon).", "r²SCAN relaxation, 128 runs (166 atoms): 105 to 1,331 s each on 16 vCPUs (AMD EPYC, Intel Xeon).", "HSE06 single point, 4 runs (166 atoms): 448 to 877 s each on 16 vCPUs (AMD EPYC, Intel Xeon)."]}